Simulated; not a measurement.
{"formula": "Ta2Ni9Sn", "space_group": "P4/mmm", "property": "plasma frequency and Fermi velocity", "method": {"name": "r²SCAN", "program": "The DFT code and BoltzTraP2 26.3.1", "known_error": "In our tests on 28 metals, its plasma frequencies missed the measured ones by 13% in the median and were mostly too high, most of all in the magnets Fe and FeSn, at 1.7 and 2.6 times the measured."}, "notes": ["BoltzTraP2 interpolated the bands from 355 irreducible k-points. The sums over the Fermi surface are at 300 K, without spin–orbit coupling. The plasma frequency is Drude's, unscreened. All electrons are taken to have one mean free path λ, which isn't calculated. Correlations that make electrons heavier are left out.", "These are the figures of the magnetic order that is given, and can change much with that order."], "caution": "The crystal's structure or ground state is in some doubt; see the notes after the results.", "structure": {"cell": {"a": 3.656, "c": 10.998}, "sites": [["Ta", "2g", 0, 0, 0.3317], ["Ni", "1c", 0.5, 0.5, 0], ["Ni", "2e", 0, 0.5, 0.5], ["Ni", "2h", 0.5, 0.5, 0.3392], ["Ni", "4i", 0, 0.5, 0.176], ["Sn", "1a", 0, 0, 0]], "relaxed_in": "r²SCAN", "starting_structure": "a calculated one from the Alexandria database"}, "values": {"plasma_frequency_eV": 1.99, "rms_fermi_velocity_1e5_m_per_s": 2.17, "resistivity_times_mean_free_path_1e-16_ohm_m2": 30.3, "lowest_plasma_frequency_eV": 1.04, "highest_plasma_frequency_eV": 2.32, "resistivity_times_mean_free_path_along_best_axis_1e-16_ohm_m2": 22.7, "resistivity_times_mean_free_path_along_worst_axis_1e-16_ohm_m2": 91.8, "spin_polarisation_of_current_percent": 21}, "ground_state": {"method": "r²SCAN", "program": "dft", "energy_above_hull_meV_per_atom": 43, "magnetic_order": "ferromagnetic", "kind_of_order_is_decided_in_this_method": false}, "notes_on_the_results": {"notes": ["The plasma frequency is 2.32 eV in the ab plane and 1.04 along c, with a root mean square of 1.99.", "The resistivity times λ is 22.7 × 10⁻¹⁶ Ω m² in the ab plane and 91.8 along c, with a harmonic mean of 30.3.", "The mean plasma frequency is 1.55 eV for the majority spin and 1.25 eV for the minority spin, which add in squares. In these sums the two spins have 0.20 and 0.19 states per eV and atom, with root-mean-square velocities of 2.36 and 1.94 × 10⁵ m/s. With one relaxation time, the current's spin polarisation is 21%, in favour of the majority spin.", "The remaining notes are on the crystal's structure and ground state.", "The magnetic order is undecided, since the lowest states are too close to rank with confidence. DFT often gives a metal weak moments that the real one lacks, so this one's may not be real."]}, "run_times": {"this_property": ["r²SCAN single point with band energies, 5 runs (12 atoms, 784 k-points, spin-polarised): from 19 s (bands at 140 k-points) to 36 s (bands at 320 k-points) on 16 vCPUs, summing to 2.5 min.", "BoltzTraP2, band interpolation and Boltzmann transport, 3 runs (12 atoms, 14 bands): from 6 s (60 irreducible k-points) to 6 s (355 irreducible k-points) on 4 vCPUs (AMD EPYC), summing to 18 s.", "Together these used 41 vCPU-minutes."]}}